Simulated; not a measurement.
{"formula": "Gd2B5", "space_group": "P2_1/c", "property": "altermagnetism and spin splitting", "method": {"name": "r²SCAN", "program": "dft", "known_error": "Its classing of a given order agreed with a second analysis for all 137 antiferromagnets in our tests, so it is as sure as the calculated order and structure."}, "notes": ["These values belong to the calculated collinear order, which may well not be the real one, and another order would have others.", "The remaining notes are on the crystal's structure and ground state.", "r²SCAN can choose the wrong magnetic order in a metal."], "values": {"is_altermagnet": false, "largest_spin_moment_within_a_sphere_μB": 7.03, "best_other_order_less_best_altermagnet_meV_per_magnetic_atom": -14}, "structure": {"cell": {"a": 7.126, "b": 7.163, "c": 7.178, "beta": 102.23}, "sites": [["Gd", "4e", 0.2317, 0.191, 0.1301], ["Gd", "4e", 0.2399, 0.6844, 0.2569], ["B", "4e", 0.0775, 0.5069, 0.9298], ["B", "4e", 0.3157, 0.5016, 0.9623], ["B", "4e", 0.4971, 0.1728, 0.4603], ["B", "4e", 0.4972, 0.5386, 0.8266], ["B", "4e", 0.4996, 0.5901, 0.5902]], "relaxed_in": "r²SCAN", "starting_structure": "a measured one from the Crystallography Open Database"}, "ground_state": {"method": "r²SCAN", "program": "dft", "energy_above_hull_meV_per_atom": 0, "magnetic_order": "antiferromagnetic"}, "notes_on_the_results": {"notes": ["In the calculated order, spins are parallel out to 3.62 Å, and opposed in all of the Gd1–Gd2 pairs at 3.65 Å and in none at 3.68 Å. An element's sites are numbered as they come in the structure. The real crystal's pattern can be another.", "It isn't an altermagnet, since an inversion takes one spin's atoms to the other's, which makes the two spins' bands the same at every k-point. Of the orders that were searched, the best altermagnet lies 14 meV per Gd higher. That compares the best order of each sort on the structure and k-points of the search's rougher runs, and so leaves out what each gains by relaxing."]}}